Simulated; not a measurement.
{"material": "amorphous Sb₅₂Ge₁₄S₃₄", "family": "selector and phase-change alloys", "design": {"base": "Sb", "second": "S", "second_percent": 34, "third": "Ge", "third_percent": 14, "fourth": null, "fourth_percent": 0}, "nominal_atomic_percent": {"Ge": 14.0, "S": 34.0, "Sb": 52.0}, "method": "One cell of this glass, which learned potentials quenched from the melt and DFT then relaxed. One cell's values scatter about the glass's. The melts were cooled under a load, which was chosen to bring six trial glasses near their measured densities. So fast a quench leaves more disorder than a real glass has, and the composition may really crystallise or unmix. VASP then calculated the cells in r²SCAN+rVV10 at one k-point, without spin. A cell counts as relaxed if no force is over 0.15 eV/Å. A learned potential proposes how the ions follow a strain or a field, and directions in which it slides are pinned. That can leave one cell's modulus a fifth too high. The moduli are Voigt's averages, an upper bound. Neighbours are counted within 0.4 Å of the sum of their covalent radii but not across four-membered rings, and their means are over the atoms. The mean bond length averages each kind of bond's median. The formation energy is from the elements' crystals and molecules, whose runs had their own cutoff and k-meshes, with no correction. The electrons' responses are plain r²SCAN's. The spectrum is of independent electrons on a finer mesh, with the empty bands raised by HSE06's shift. Tauc's line is fitted where α is 100,000 to 400,000 per cm. The index is at 1550 nm, from that spectrum alone. The index leaves out the defects' absorption, below the Tauc gap or under 0.25 eV in r²SCAN. A nearly gapless cell's index can be a fifth from the others'.", "check_against_measurements": {"summary": "Against measurements on chalcogenide films and glasses, this method's mean error, and its root-mean-square error in a change, were: density 3% low and 4% (32 cases, and 1 with no value); Young's modulus 14% low and 20% (32 cases); index 7% high and 11% (18 cases); dielectric constant κ 4% high and 24% (8 cases, and 2 with no value); Tauc gap 22% low and 29% (27 cases). Over amorphous materials of all sorts, they were 1% high and 2% for 50 bond lengths, and 1% high and 13% for 53 coordination numbers. Between like materials the Tauc gap did no better than predicting no change. There were too few cases to judge dielectric constant κ. No formation energy or thermal conductivity was compared.", "properties": {"density": {"bar": "met", "least_change_taken_as_resolved": "10%"}, "Young's modulus": {"bar": "missed, with an error in a change of 20%, against a bar of 13% and 44% for predicting no change", "least_change_taken_as_resolved": "22%"}, "refractive index": {"bar": "missed, with an error in a change of 11%, against a bar of 3.5% and 22% for predicting no change", "least_change_taken_as_resolved": "13%"}, "mean bond length": {"bar": "missed, with an error in a change of 2.7% among films, against a bar of 2% and 22% for predicting no change", "least_change_taken_as_resolved": "4%"}, "mean coordination number": {"bar": "missed, with an error in a change of 13% (15% among films), against a bar of 10% and 69% for predicting no change", "least_change_taken_as_resolved": "17%"}}, "failed": {"Tauc gap, between like materials": "an error in a change of 29%, against a bar of 9% and 24% for predicting no change"}}, "atoms_in_the_cell": {"Ge": 14, "S": 34, "Sb": 52}, "density_g_per_cm3": 4.839, "youngs_modulus_gpa": 25.685, "mean_coordination": 2.88, "mean_bond_length_angstrom": 2.625, "formation_energy_ev_per_atom": -0.057, "bulk_modulus_gpa": 20.56, "shear_modulus_gpa": 9.942, "failures": [], "structure_from_the_learned_potential": {"cubic_cell_side_angstrom": 14.137, "positions_angstrom": {"Ge": [[11.045, 4.592, 3.486], [8.799, 13.461, 11.244], [3.284, 11.366, 5.091], [2.288, 3.34, 6.742], [7.332, 0.236, 12.966], [5.338, 2.89, 8.9], [13.339, 10.434, 8.773], [7.34, 0.576, 6.959], [9.923, 13.425, 4.947], [12.896, 3.392, 6.103], [12.249, 1.232, 3.441], [13.692, 6.073, 1.424], [1.869, 12.778, 8.155], [9.247, 2.963, 12.212]], "S": [[4.883, 12.487, 4.021], [5.595, 13.325, 7.158], [12.947, 2.811, 8.21], [5.995, 5.095, 8.208], [2.573, 10.086, 3.395], [7.48, 12.441, 9.811], [12.397, 3.209, 2.374], [4.469, 2.269, 6.792], [13.639, 1.499, 5.182], [6.234, 9.823, 13.125], [10.102, 1.254, 3.93], [4.355, 10.099, 6.593], [9.312, 5.055, 11.439], [10.83, 4.127, 5.672], [13.832, 12.649, 8.755], [1.597, 12.538, 5.88], [2.539, 0.604, 8.824], [7.551, 2.113, 8.519], [10.025, 3.276, 0.159], [9.289, 13.592, 7.074], [7.049, 2.459, 12.504], [7.199, 1.433, 4.886], [8.33, 12.454, 3.709], [12.847, 13.609, 2.345], [8.838, 4.848, 3.148], [6.001, 8.682, 9.06], [3.353, 4.875, 5.119], [2.338, 4.729, 8.602], [8.455, 0.06, 0.758], [2.916, 1.474, 3.701], [13.152, 7.982, 0.107], [11.963, 6.545, 2.949], [1.235, 7.001, 2.782], [14.133, 5.231, 5.711]], "Sb": [[6.751, 11.287, 5.244], [11.186, 7.829, 10.469], [3.954, 4.343, 1.364], [9.034, 8.212, 14.109], [2.002, 4.757, 13.425], [1.019, 8.567, 7.938], [5.829, 3.651, 5.216], [11.755, 4.791, 9.134], [4.935, 13.269, 12.79], [4.622, 7.129, 2.01], [13.665, 5.311, 11.247], [3.771, 1.445, 13.925], [13.183, 9.702, 11.349], [4.036, 6.538, 8.562], [2.52, 10.983, 0.476], [7.85, 3.675, 1.191], [11.059, 8.182, 5.77], [7.456, 6.915, 10.114], [5.424, 6.053, 11.972], [10.587, 1.252, 10.646], [8.875, 9.386, 10.85], [6.566, 7.012, 4.943], [13.004, 6.706, 7.32], [2.679, 8.098, 0.05], [0.348, 9.035, 3.793], [5.242, 1.888, 3.005], [0.419, 13.851, 12.044], [1.249, 0.385, 0.56], [11.037, 6.327, 12.932], [3.853, 7.648, 5.802], [10.876, 10.799, 2.509], [1.753, 11.299, 11.804], [8.091, 9.722, 8.061], [11.833, 0.168, 13.054], [0.619, 2.474, 10.913], [3.353, 3.021, 11.554], [12.175, 11.998, 4.896], [8.806, 11.74, 0.549], [13.432, 10.141, 1.253], [11.117, 10.581, 7.29], [1.103, 7.733, 10.714], [6.764, 9.268, 3.185], [4.336, 8.703, 11.965], [6.873, 6.365, 0.282], [8.698, 7.105, 7.054], [5.403, 11.343, 0.747], [10.515, 11.757, 12.357], [1.982, 3.745, 3.365], [3.442, 11.022, 9.417], [14.017, 2.779, 13.733], [5.088, 13.57, 9.58], [9.474, 8.281, 2.848]]}}, "structure_relaxed_by_dft": {"cubic_cell_side_angstrom": 14.254, "positions_angstrom": {"Ge": [[11.079, 4.579, 3.498], [8.881, 13.573, 11.345], [3.33, 11.444, 5.148], [2.39, 3.375, 6.749], [7.423, 0.24, 13.08], [5.555, 3.104, 8.867], [13.428, 10.482, 8.842], [7.371, 0.536, 7.035], [9.979, 13.517, 5.021], [13.016, 3.479, 6.169], [12.305, 1.263, 3.577], [13.805, 6.143, 1.492], [1.895, 12.882, 8.249], [9.343, 2.989, 12.331]], "S": [[4.896, 12.625, 4.09], [5.606, 13.455, 7.322], [13.118, 2.932, 8.288], [6.137, 5.254, 7.943], [2.604, 10.209, 3.418], [7.461, 12.743, 9.902], [12.441, 3.18, 2.419], [4.579, 2.316, 6.821], [13.766, 1.589, 5.254], [6.231, 9.804, 13.193], [10.153, 1.279, 4.104], [4.43, 10.166, 6.63], [9.439, 5.1, 11.543], [10.953, 4.22, 5.728], [13.971, 12.698, 8.844], [1.617, 12.564, 5.991], [2.483, 0.678, 8.817], [7.733, 2.231, 8.381], [10.077, 3.311, 0.183], [9.265, 13.553, 7.139], [7.141, 2.457, 12.595], [7.196, 1.309, 4.902], [8.411, 12.54, 3.748], [12.932, 13.696, 2.575], [8.847, 4.69, 3.234], [6.048, 8.798, 9.123], [3.479, 4.907, 5.105], [2.464, 4.78, 8.599], [8.439, 0.035, 0.835], [2.882, 1.497, 3.761], [13.319, 8.059, 0.15], [11.91, 6.529, 2.843], [1.169, 7.113, 2.879], [0.043, 5.297, 5.747]], "Sb": [[6.808, 11.436, 5.312], [11.21, 7.842, 10.597], [4.13, 4.355, 1.309], [9.105, 8.235, 0.018], [2.166, 4.738, 13.499], [0.99, 8.635, 8.012], [5.931, 3.621, 5.183], [11.887, 4.913, 9.2], [5.033, 13.307, 12.814], [4.645, 7.157, 1.943], [13.823, 5.341, 11.312], [3.782, 1.309, 14.021], [13.228, 9.71, 11.446], [4.148, 6.588, 8.524], [2.505, 11.031, 0.39], [7.871, 3.661, 1.175], [11.255, 8.333, 5.711], [7.507, 7.021, 10.113], [5.471, 6.059, 11.964], [10.723, 1.221, 10.868], [8.885, 9.381, 11.066], [6.684, 7.124, 4.945], [13.134, 6.777, 7.327], [2.707, 8.118, 0.013], [0.361, 9.214, 3.807], [5.243, 1.665, 3.113], [0.366, 13.92, 12.24], [1.253, 0.354, 0.625], [11.129, 6.322, 13.071], [3.956, 7.783, 5.789], [10.951, 10.838, 2.511], [1.627, 11.331, 11.823], [8.201, 9.926, 8.242], [11.91, 0.098, 13.29], [0.516, 2.441, 11.119], [3.322, 2.85, 11.634], [12.229, 12.073, 4.868], [8.84, 11.818, 0.651], [13.558, 10.26, 1.194], [11.204, 10.643, 7.363], [1.068, 7.78, 10.814], [6.716, 9.442, 3.242], [4.338, 8.699, 11.999], [6.923, 6.394, 0.192], [8.815, 7.347, 6.996], [5.428, 11.377, 0.658], [10.559, 11.854, 12.534], [2.131, 3.82, 3.328], [3.598, 11.392, 9.702], [14.249, 2.869, 14.001], [4.963, 13.994, 9.672], [9.416, 8.405, 2.947]]}}, "run_times": ["melt and quench on a learned NEP in LAMMPS, and an anneal on PET-MAD-S 1.6, 6 runs (100 atoms): 1,164 to 1,239 s each on 4 vCPUs (AMD EPYC).", "r²SCAN+rVV10 relaxation in VASP, 6 runs (100 atoms): 519 to 1,945 s each on 16 vCPUs (AMD EPYC, Intel Xeon).", "r²SCAN response to a field in VASP, with no result, 3 runs: 70 to 12,088 s each on 16 vCPUs (AMD EPYC, Intel Xeon).", "r²SCAN+rVV10 elastic constants in VASP, 6 runs (100 atoms): 891 to 1,760 s each on 16 vCPUs (AMD EPYC).", "HSE06 levels in VASP, 4 runs (100 atoms): 183 to 263 s each on 16 vCPUs (AMD EPYC, Intel Xeon).", "r²SCAN optical spectrum in VASP, 4 runs (100 atoms): 731 to 825 s each on 16 vCPUs (AMD EPYC).", "r²SCAN response to a field in VASP (100 atoms): 4,991 s on 16 vCPUs (AMD EPYC).", "r²SCAN+rVV10 force constants in VASP (100 atoms): 661 s on 16 vCPUs (Intel Xeon)."]}